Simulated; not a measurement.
{"formula": "Ca3BN3", "space_group": "P4/mmm", "property": "point defect", "of": {"defect": "N vacancy", "site": ["N", "1c", 0.5, 0.5, 0]}, "method": {"name": "r²SCAN supercell at one k-point, searched from several starting structures in PBEsol, corrected for its size, and set against HSE06's band edges", "program": "VASP 6.6.1, with our DFT code for the band edges and the permittivity, and pydefect 0.10.1 for the correction", "known_error": "Seven anion vacancies' levels were 0.6 eV from measured ones on average; formation energies were 0.5 eV off for Schottky and Frenkel pairs, nearly all in halides, and a like calculation of neutral oxygen vacancies was 0.8 eV off."}, "caution": "Some of these results are doubtful; see the notes after them.", "values": {"host_band_gap_eV": 1.33, "stable_charges": [2, 1, 0], "further_charges_may_be_stable": true, "transition_levels": [{"charges": "+2/+1", "above_valence_band_eV": 0.88, "below_conduction_band_eV": 0.45}, {"charges": "+1/0", "above_valence_band_eV": 1.3, "below_conduction_band_eV": 0.02, "kind": "shallow donor"}], "formation_energy_with_fermi_level_at_valence_band_top_eV": {"+2": -1.77, "+1": -0.89, "0": 0.41}, "formation_energy_with_fermi_level_in_mid_gap_eV": -0.44, "growth_for_these_energies": {"favours_the_defect": "most", "chemical_potentials_from_elements_at_0_K_eV": {"N": -2.75}, "in_equilibrium_with": ["elemental Ca", "solid Ca₃B₂N₄ from the Materials Project"]}, "opposite_growth": {"chemical_potentials_from_elements_at_0_K_eV": {"N": -1.03}, "in_equilibrium_with": ["N₂ gas at 1000 K and 1 bar"], "adds_to_formation_energy_eV": 1.72}, "unpaired_electrons": {"+2": 1, "+1": 0}, "capture_of_a_carrier": {"charge_before": 1, "captures": "hole", "zero_phonon_line_eV": 0.88, "relaxation_energy_eV": 0.45, "mean_phonon_energy_meV": 48, "huang_rhys_factor": 9.5, "classical_barrier_to_nonradiative_capture_eV": 0.1, "emission_peak_if_radiative_eV": 0.43, "emission_width_at_300_K_eV": 0.4}}, "structure": {"cell": {"a": 3.548, "c": 8.108}, "sites": [["Ca", "1a", 0, 0, 0], ["Ca", "2h", 0.5, 0.5, 0.2771], ["B", "1b", 0, 0, 0.5], ["N", "1c", 0.5, 0.5, 0], ["N", "2g", 0, 0, 0.334]], "relaxed_in": "r²SCAN", "starting_structure": "a measured one from the Crystallography Open Database"}, "ground_state": {"method": "r²SCAN", "program": "our DFT code", "energy_above_hull_meV_per_atom": 0, "magnetic_order": "none"}, "notes_on_the_results": {"notes": ["Charges from +3 to +1 were calculated, in a supercell of 56 atoms whose images lie 10.0 Å apart. There, at one mean-value k-point, away from Γ, VASP relaxed six defect structures with PBEsol, and then, with r²SCAN, the best at each charge that the defect held. A relaxation stops, often at its first step in the second functional, once it is predicted to gain under 4 meV more in the first or 8 meV in the second, and that gain is counted. One that runs out of steps may have up to 50 meV left. The size correction (after Kumagai and Oba) uses a static permittivity of 14.7 to 16.2 by axis. Of two sites it is on the one that is lowest at a charge of +3, by 2.20 eV in PBEsol. Its other charges were started only there, and on another site its levels may differ.", "Aligned by the mean electrostatic potential, HSE06's valence-band top lies 0.38 eV below r²SCAN's, and its conduction-band bottom 0.08 eV above r²SCAN's, whose gap is 0.87 eV with the supercell's settings. Unless it is said below, a deep level stays put while those edges move, so its depth changes by that edge's shift.", "The level (+1/0) is shallow: no supercell had that charge, and a hydrogen-like model with a calculated band mass of 0.4 free-electron masses binds it by roughly 0.022 eV.", "At a charge of +2, with one unpaired electron and 50% of the atoms' spin on two Ca and two N, its 6 nearest Ca (at first 2.25 to 2.51 Å away) move about 0.15 Å outwards. At a charge of +1, its 6 nearest Ca (at first 2.25 to 2.51 Å away) move about 0.1 Å outwards.", "At a charge of +1 the defect can capture a hole from the valence-band top, which frees 0.88 eV. The atoms then move, by 0.9 amu^½ Å in mass-weighted distance, and give 0.45 eV to phonons, so the emission peaks at 0.43 eV. Of that relaxation, 0.32 eV is the correction for the cell's size, mostly for the ions' polarisation beyond it. The motion and its forces are only those within the cell. By the forces that set off that motion, the phonons' mean energy is 48 meV, and so the Huang–Rhys factor is 9.5. That makes the band 0.34 eV wide at half its height in the cold, and 0.40 eV at 300 K. The two states' parabolas cross 0.10 eV up, which is the classical barrier to capture without light. Any error in HSE06's gap passes into these energies. Stiff modes rule the phonons' mean energy, so the Huang–Rhys factor is a lower bound. In our tests in GaN, this method's emission peaks were 0.15 to 0.9 eV too low.", "No run was made at a charge of 0, so a deeper state there isn't ruled out. No run was made at a negative charge, since the search stops where PBEsol shows no level of the defect's own for more electrons, so such a state isn't ruled out.", "These numbers aren't settled, and are only for information. With the Fermi level at the valence-band top, the formation energy came out at −1.43 eV at a charge of +3.", "N₂ is taken as no richer than at 1000 K and 1 bar, and all else is at 0 K. With the Fermi level less than 0.89 eV above the valence-band top its energy is below zero, so it would form until it had pushed the Fermi level back.", "The remaining notes are on the crystal's structure and ground state.", "At its size, the gap in r²SCAN is typically 20 to 40% too narrow, by our tests, and can be under half the real one."]}, "run_times": {"this_property": ["Our DFT code, r²SCAN single point (7 atoms, 100 k-points): 6 s on 4 vCPUs (AMD EPYC).", "Our DFT code, HSE06 single point (7 atoms, 144 k-points): 15 s on 16 vCPUs (AMD EPYC).", "Our DFT code, r²SCAN single point with band energies (7 atoms, 216 k-points, bands at 4 k-points): 6 s on 4 vCPUs (AMD EPYC).", "Our DFT code, r²SCAN DFPT Γ-point phonons, permittivity and Born charges with their ground state (7 atoms, 216 k-points, further k-points of its own for the field's response): 26 s on 16 vCPUs (AMD EPYC).", "pydefect, finite-size charge corrections, 11 runs: 2 to 3 s each on 4 vCPUs, summing to 27 s.", "Its runs, timed or not, include those on the perfect crystal, and any on an element, but not those behind its hull of competing phases."]}}